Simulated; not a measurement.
{"formula": "Na2TlAgBr6", "space_group": "R3", "property": "electric field gradients and quadrupole couplings", "method": {"name": "r²SCAN+rVV10", "program": "dft", "known_error": "In our tests on 74 crystals, 83 quadrupole couplings of various elements lay typically 10% from the measured ones, and within 25% four times in five, though small ones can be far off."}, "notes": ["The gradients are for atoms at rest. Vzz is the tensor's principal value of largest size. A coupling is the size of eQVzz/h, for the isotope's tabulated quadrupole moment Q (Stone, IAEA, INDC(NDS)-0833, 2021). A site's number counts its element's sites in the structure's order.", "Spin–orbit coupling is left out, which can move the gradients at and beside Tl. In our tests it moved some heavy elements' by next to nothing, and Bi's in Bi₂Se₃ by over half.", "We haven't compared a gradient at Tl with measurement, so the known error doesn't cover it.", "The remaining notes are on the crystal's structure and ground state.", "r²SCAN+rVV10 puts Cu's and Ag's filled d levels too high, so such a compound's gap is typically 1 to 2 eV too narrow, and can close."], "values": {"sites": {"Na1": {"Vzz_1e21_V_per_m2": 0.156, "asymmetry": 0.0, "isotope": "23Na", "quadrupole_coupling_size_MHz": 0.392, "highest_NQR_line_MHz": 0.196}, "Na2": {"Vzz_1e21_V_per_m2": 0.23, "asymmetry": 0.0, "isotope": "23Na", "quadrupole_coupling_size_MHz": 0.586, "highest_NQR_line_MHz": 0.293}, "Tl": {"Vzz_1e21_V_per_m2": -0.048, "asymmetry": 0.0}, "Ag": {"Vzz_1e21_V_per_m2": 0.054, "asymmetry": 0.0}, "Br1": {"Vzz_1e21_V_per_m2": 27.4, "asymmetry": 0.31, "Vzz_axis": "towards a neighbouring Tl", "isotope": "79Br", "quadrupole_coupling_size_MHz": 204, "highest_NQR_line_MHz": 104}, "Br2": {"Vzz_1e21_V_per_m2": 31.1, "asymmetry": 0.24, "Vzz_axis": "towards a neighbouring Tl", "isotope": "79Br", "quadrupole_coupling_size_MHz": 232, "highest_NQR_line_MHz": 117}}}, "structure": {"cell": {"a": 7.198, "c": 19.263}, "sites": [["Na", "3a", 0, 0, 0], ["Na", "3a", 0, 0, 0.4949], ["Tl", "3a", 0, 0, 0.6904], ["Ag", "3a", 0, 0, 0.1958], ["Br", "9b", 0.0348, 0.6841, 0.2667], ["Br", "9b", 0.04, 0.3408, 0.7681]], "relaxed_in": "r²SCAN+rVV10", "starting_structure": "a calculated one from the Alexandria database"}, "ground_state": {"method": "r²SCAN+rVV10", "program": "dft", "energy_above_hull_meV_per_atom": 13, "magnetic_order": "none"}, "notes_on_the_results": {"notes": ["By Löwdin's projections, Br1's p orbital along the axis of Vzz holds 1.66 electrons, and the two across it 1.92 each on average; Br2's p orbital along the axis of Vzz holds 1.63 electrons, and the two across it 1.92 each on average. These counts move charge from anions to cations, so they compare only between sites with like neighbours, and to about 0.03 electron. In our tests such counts followed large changes of a gradient, but not always those of about 10%."]}, "run_times": {"this_property": ["r²SCAN+rVV10 single point with electric field gradients (10 atoms, 162 k-points): 41 s on 4 vCPUs (Intel Xeon).", "r²SCAN+rVV10 single point (10 atoms, 162 k-points): 51 s on 4 vCPUs (Intel Xeon).", "Together these used 6.1 vCPU-minutes."]}}